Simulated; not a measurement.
{"reaction": "MoCl4(OiPr) → MoCl3(OiPr) + Cl", "what": "Loss of Cl from tetrachloro(isopropoxo)molybdenum as a radical, in the gas", "ligands": {"OiPr": "isopropoxo"}, "about": "Each species is calculated as one uncharged molecule in vacuum, in its lowest form found, whatever its form in a real solid, liquid or vapour. Molecules are chosen to fill series, and some have never been made.", "series": ["Loss of Cl from MoCl4Z as a radical, in the gas", "Loss of Cl from MoClₙ(OiPr)₅₋ₙ as a radical, in the gas"], "method": {"program": "The DFT code, in Gaussian basis sets, with all electrons and scalar relativity (X2C).", "structures": "Shapes, conformers and spins were searched with the learned potential OrbMol-v2. The lowest few of each spin were then relaxed in PBE0-D3(BJ), which also gave the harmonic vibrations. That used x2c-TZVPPall on C and H, and the energies' basis on other atoms.", "energies": "Single points on those structures, each with a search for lower electronic states, in x2c-TZVPPall (quadruple zeta from K on) with added diffuse functions, and with no counterpoise correction. Open shells are unrestricted, and so is a singlet where that lowers it. Each species has the spin that is lowest in ωB97M-V, which is the main method. ωB97M(2) is a double hybrid. Its second-order term can fail badly for a partly filled d shell, above all in the first row.", "CCSD(T)": "On restricted Hartree–Fock orbitals, in x2c-TZVPPall, plus MP2's change on going to x2c-QZVPPall with added diffuse functions. Hf to Hg instead have cc-pwCVTZ-PP and cc-pwCVQZ-PP, with core potentials. The valence is correlated, with any shells just under it, and the rest is frozen. It isn't extrapolated to a complete basis.", "thermal_terms": "An ideal gas at 1 bar, of rigid rotors with PBE0-D3(BJ)'s unscaled harmonic vibrations. The entropy of modes under about 100 cm⁻¹ is damped by Grimme's formula. Only one conformer counts, so entropies and free energies of floppy molecules are rough. All the methods share these terms, and the spin–orbit shift.", "charges_and_bond_orders": "Intrinsic charges and spin populations come from the DFT code's own form of intrinsic atomic orbitals, and bond orders are Wiberg–Mayer indices in similar orbitals.", "spin_orbit_coupling": "Its shift is that of self-consistent two-component PBE0, in a triple-zeta basis with spin–orbit core potentials on heavy atoms. A light degenerate radical has its first-order lowering instead, and a free F, Cl or Br atom has its hydride's shift plus that lowering (an atom's from the DFT code's built-in PBE atom)."}, "check_against_measurements": "On 30 measured transition metals' bond enthalpies (nearly all to F, Cl or methyl, and none of them to Zr or Hf), ωB97M-V is off by a mean of 18 kJ/mol (4.8%), and passes the marks that were set beforehand. Its changes between like molecules are 23% off, and 47 of the 49 clear ones have the right sign. The other methods' mean errors are PBE0-D3(BJ) 3.7%, r²SCAN-D4 6.2%, ωB97M(2) 5.3%, CCSD(T) 3.8% on 25. CCSD(T)'s leaves out 1 case with a free Cu atom or opposed spins, withheld by a rule made after this check showed that such values can be far off.", "check_of_the_search": "Of 139 random reactions that were searched again, with 2.5 times the effort and other random starts, 0 of 263 species and 2 of 32 saddles came out over 4 kJ/mol lower. The largest fall in a barrier was 41 kJ/mol (13%). The reaction enthalpies moved by a mean of 0.1 kJ/mol (0.04%). That leaves out 1 whose repeat hadn't ended.", "products_less_reactants": {"enthalpy_at_298_K_kJ_per_mol": {"ωB97M-V": 224.5, "PBE0-D3(BJ)": 237.3, "r²SCAN-D4": 259.3, "ωB97M(2)": 244.7, "CCSD(T)": 232.8}, "agreement": "The 5 values agree on its sign. They span 35 kJ/mol, or 16% of ωB97M-V's.", "its_parts_kJ_per_mol": {"ωB97M-V electronic energy": 230.4, "spin–orbit shift": -3.6, "PBE0-D3(BJ) zero-point energy": -4.7, "heating to 298 K": 2.4}, "PBE0-D3(BJ)_entropy_at_298_K_J_per_mol_K": 142, "ωB97M-V_Gibbs_energy_at_1_bar_kJ_per_mol": {"298 K": 182, "500 K": 154, "700 K": 126}, "D3(BJ)_dispersion's_part_of_PBE0's_value_kJ_per_mol": 8.8}, "the_broken_bond_in_PBE0-D3(BJ)": {"ligand": "Cl", "distances_Å": {"Mo–Cl": 2.324}, "bond_order": 0.78, "relaxed_force_constant_N_per_m": 182, "ligand's_intrinsic_charge_e": -0.38, "ligand's_Bader_charge_e": -0.52, "electronic_energy_to_part_the_unrelaxed_fragments_kJ_per_mol": 307, "their_relaxation_afterwards_kJ_per_mol": {"the rest": -64, "the ligand": 0}}, "ceilings_on_the_rate": {"method": "A rough ceiling, as no path was searched: the equilibrium constant, times the rate at which the two products would rejoin if every collision of hard spheres 5 Å across did so, and at most kT/h. A barrier to rejoining, a change of spin or the need to line up makes the real rate lower, perhaps by powers of ten. It's the forward rate alone, in the high-pressure limit, so a small molecule at a reactor's pressure can be far slower, and a surface far faster. The rates aren't checked against measurements, and an error of 10 kJ/mol changes one 8-fold at 300 °C. The methods share their entropies, whose error can be tenfold too, and isn't in the spread.", "200 °C": {"log10_of_the_rate_per_s": {"ωB97M-V": -7.6, "PBE0-D3(BJ)": -9.0, "r²SCAN-D4": -11.4, "ωB97M(2)": -9.8, "CCSD(T)": -8.5}, "spread_across_methods_in_powers_of_ten": 3.8, "in_ωB97M-V": {"set_by": "the products' parting", "ΔH_kJ_per_mol": 224, "log10_of_the_prefactor_of_exp(−ΔH/RT)_per_s": 17.2}}, "300 °C": {"log10_of_the_rate_per_s": {"ωB97M-V": -3.3, "PBE0-D3(BJ)": -4.5, "r²SCAN-D4": -6.5, "ωB97M(2)": -5.1, "CCSD(T)": -4.1}, "spread_across_methods_in_powers_of_ten": 3.2, "in_ωB97M-V": {"set_by": "the products' parting", "ΔH_kJ_per_mol": 224, "log10_of_the_prefactor_of_exp(−ΔH/RT)_per_s": 17.1}}, "400 °C": {"log10_of_the_rate_per_s": {"ωB97M-V": -0.3, "PBE0-D3(BJ)": -1.3, "r²SCAN-D4": -3.0, "ωB97M(2)": -1.9, "CCSD(T)": -1.0}, "spread_across_methods_in_powers_of_ten": 2.7, "in_ωB97M-V": {"set_by": "the products' parting", "ΔH_kJ_per_mol": 224, "log10_of_the_prefactor_of_exp(−ΔH/RT)_per_s": 17.1}}}, "species": [{"species": "MoCl4(OiPr)", "name": "tetrachloro(isopropoxo)molybdenum", "formula": "C3H7Cl4MoO", "spin": "doublet", "⟨S²⟩_in_ωB97M-V": 0.756, "starts_relaxed": {"by the learned potential": 32, "by DFT, until clearly higher": 2}, "in_PBE0-D3(BJ)": {"bonds_to_the_centre": [{"ligand": "Cl", "count": 1, "distances_Å": {"Mo–Cl": 2.304}, "bond_order": 0.83, "relaxed_force_constant_N_per_m": 206, "ligand's_intrinsic_charge_e": -0.36}, {"ligand": "Cl", "count": 2, "distances_Å": {"Mo–Cl": 2.252}, "bond_order": 0.94, "relaxed_force_constant_N_per_m": 235, "ligand's_intrinsic_charge_e": -0.29}, {"ligand": "Cl", "count": 1, "distances_Å": {"Mo–Cl": 2.324}, "bond_order": 0.78, "relaxed_force_constant_N_per_m": 182, "ligand's_intrinsic_charge_e": -0.38}, {"ligand": "OiPr", "count": 1, "distances_Å": {"Mo–O": 1.767}, "bond_order": 1.23, "relaxed_force_constant_N_per_m": 472, "ligand's_intrinsic_charge_e": -0.05}], "angles_degrees": {"Cl–Mo–Cl": [88, 89, 122, 174], "Cl–Mo–O": [90, 96, 118, 120]}, "centre's_charge_e": {"intrinsic": 1.36, "Bader": 2.23}, "centre's_intrinsic_spin_population": 0.88, "dipole_moment_D": 5.16, "highest_filled_level_eV": -7.25, "orbital_gap_eV": 2.86, "zero_point_energy_kJ_per_mol": 272.1, "entropy_at_298_K_J_per_mol_K": 499, "strongest_harmonic_infrared_bands_[cm⁻¹,km/mol]": [[387, 211], [434, 111], [994, 564], [1107, 74], [3149, 28]], "atoms_Å": "Mo 0.000 0.000 0.000; Cl -1.332 -1.863 0.247; Cl -1.842 1.188 -0.521; Cl 0.695 -0.268 2.125; Cl 1.199 1.989 -0.086; C 2.767 -1.493 -2.666; C 1.881 -0.306 -2.382; C 1.032 0.135 -3.547; O 1.010 -0.665 -1.287; H 3.319 -1.789 -1.775; H 2.176 -2.340 -3.016; H 3.484 -1.225 -3.443; H 2.461 0.537 -1.990; H 0.398 -0.683 -3.893; H 1.681 0.442 -4.369; H 0.405 0.983 -3.271"}}, {"species": "MoCl3(OiPr)", "name": "trichloro(isopropoxo)molybdenum", "formula": "C3H7Cl3MoO", "spin": "triplet", "⟨S²⟩_in_ωB97M-V": 2.009, "spins_tried": ["singlet", "triplet"], "electronic_energies_of_other_low_spins_over_this_one_kJ_per_mol": {"broken-symmetry singlet (a mixture of spins, with ⟨S²⟩ = 1.00 in ωB97M-V)": {"ωB97M-V": 30.9, "PBE0-D3(BJ)": 33.0, "r²SCAN-D4": 37.2, "ωB97M(2)": 31.1}}, "starts_relaxed": {"by the learned potential": 50, "by DFT, until clearly higher": 6}, "in_PBE0-D3(BJ)": {"bonds_to_the_centre": [{"ligand": "Cl", "count": 1, "distances_Å": {"Mo–Cl": 2.247}, "bond_order": 1.0, "relaxed_force_constant_N_per_m": 264, "ligand's_intrinsic_charge_e": -0.31}, {"ligand": "Cl", "count": 2, "distances_Å": {"Mo–Cl": 2.257}, "bond_order": 0.92, "relaxed_force_constant_N_per_m": 252, "ligand's_intrinsic_charge_e": -0.36}, {"ligand": "OiPr", "count": 1, "distances_Å": {"Mo–O": 1.83}, "bond_order": 1.07, "relaxed_force_constant_N_per_m": 421, "ligand's_intrinsic_charge_e": -0.23}], "angles_degrees": {"Cl–Mo–Cl": [104, 107, 108], "Cl–Mo–O": [107, 113, 116]}, "centre's_charge_e": {"intrinsic": 1.26, "Bader": 1.97}, "centre's_intrinsic_spin_population": 1.72, "dipole_moment_D": 4.28, "highest_filled_level_eV": -6.6, "orbital_gap_eV": 3.76, "zero_point_energy_kJ_per_mol": 267.4, "entropy_at_298_K_J_per_mol_K": 476, "strongest_harmonic_infrared_bands_[cm⁻¹,km/mol]": [[420, 80], [429, 89], [622, 93], [972, 185], [1133, 162]], "atoms_Å": "Mo 0.000 0.000 0.000; Cl -1.883 -0.250 1.200; Cl 1.578 0.826 1.386; Cl 0.581 -2.110 -0.555; C -0.164 0.338 -3.725; C 0.318 1.294 -2.658; C 1.810 1.206 -2.413; O -0.414 1.040 -1.448; H -1.244 0.413 -3.848; H 0.087 -0.690 -3.456; H 0.312 0.571 -4.679; H 0.051 2.320 -2.927; H 2.100 0.185 -2.143; H 2.355 1.469 -3.321; H 2.122 1.886 -1.619"}}, {"species": "Cl", "name": "chlorine atom", "formula": "Cl", "smiles": "[Cl]", "spin": "doublet", "⟨S²⟩_in_ωB97M-V": 0.752}], "run_times": ["search over shapes, conformers and spins, with the learned potential OrbMol-v2, 2 runs (15 to 16 atoms): 86 to 104 s each on 4 vCPUs (AMD EPYC).", "PBE0-D3(BJ) relaxations and vibrations, in the DFT code, 2 runs (15 to 16 atoms): 938 to 2,476 s each on 8 vCPUs (AMD EPYC).", "single points in four functionals, with PBE0's charges and bond orders, in the DFT code, 3 runs (15 to 16 atoms): 287 to 572 s each on 8 vCPUs (AMD EPYC).", "PBE0-D3(BJ) relaxations and vibrations, in the DFT code (1 atoms): 5 s on 4 vCPUs (Intel Xeon).", "single points in four functionals, with PBE0's charges and bond orders, in the DFT code (1 atoms): 7 s on 4 vCPUs (Intel Xeon).", "PBE0 single points without and with spin–orbit coupling, in the DFT code, 2 runs (15 to 16 atoms): 145 to 217 s each on 8 vCPUs (AMD EPYC).", "CCSD(T) in a triple-zeta basis, and MP2 in a quadruple-zeta one, in the DFT code (16 atoms): 124 s on one H200.", "CCSD(T) in a triple-zeta basis, and MP2 in a quadruple-zeta one, in the DFT code, in which at least one calculation stopped for want of memory (15 atoms): 689 s on 16 vCPUs (AMD EPYC).", "CCSD(T) in a triple-zeta basis, and MP2 in a quadruple-zeta one, in the DFT code (15 atoms): 2,259 s on 32 vCPUs (AMD EPYC).", "PBE0 single points without and with spin–orbit coupling, in the DFT code (2 atoms): 3 s on 4 vCPUs (AMD EPYC).", "CCSD(T) in a triple-zeta basis, and MP2 in a quadruple-zeta one, in the DFT code (1 atoms): 4 s on 4 vCPUs (AMD EPYC).", "PBE0-D3(BJ) single points of the two unrelaxed fragments, in the DFT code (15 atoms): 46 s on 4 vCPUs (AMD EPYC)."]}